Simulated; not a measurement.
{"fragment": "H", "formula": "H", "covered_by": "Cl*, 4 in the cell, or 4.0 a nm²", "face": "Rh(111)", "about": "Part of a network of reactions for the thermal atomic layer deposition of Rh on itself. The slab was cut from the crystal at rev-vdW-DF2's lattice (a = 3.811 Å), and is 6.6 Å thick, with its lowest 50% of atoms held. In rev-vdW-DF2's tests of this slab with Cl, CO and an adatom, a finer k-mesh than the energies' moved an energy of adsorption by up to 0.01 eV (0.6%), a wider cell (where the site was the same) by 0.04 eV (2.1%), and more held layers by 0.06 eV (3.0%), where the percentages are of those energies' mean size. The clean slab has no moment in rev-vdW-DF2, but r²SCAN+rVV10 has a magnetic state that is 3 meV an atom lower, which isn't used.", "method": "Plane-wave PAW DFT in our DFT code. rev-vdW-DF2 made the structures and vibrations, from starts that learned potentials proposed, and r²SCAN+rVV10, optB88-vdW and RPBE are single points on those structures. optB88-vdW is close kin to rev-vdW-DF2, so their agreement shows little. RPBE has no dispersion, so it binds large fragments too weakly, to the slab and to each other. A star marks what is adsorbed. Energies are electronic, with no zero-point energy unless they say so. PET-MAD ran with D3 dispersion. The slab is Rh64, with its lowest 32 atoms held, in a cell of 1.01 nm² by 22.5 Å, with a dipole correction. Its k-mesh is 2×2 shifted for structures and 3×3 shifted for energies, which are extrapolated from a Gaussian smearing of 0.2 eV. Each energy had a search for lower electronic states. rev-vdW-DF2's also tested for a magnet, and the other methods have spin only where it found one. In a bond or a structure the slab's atoms are marked (s) and the layer's (l), and z is from the slab's highest atom under the layer alone. Atoms count as bonded within 1.22 times the sum of their covalent radii plus 0.1 Å, and hollows of different stacking aren't told apart. Wavenumbers are with the slab held still, so by the reduced mass the stretch of a bond to one of its atoms is too low, by up to about half where that atom is much the lighter. The layer is held still too, so the stretch of a heavy atom's bond to one of its light atoms can be several times too low. The layer's copies are spectators, and whatever the equation names is added to them. Every structure has that same count, which stay whole on the slab but are arranged anew, and its energy is taken against the layer alone, as its own search arranged it, which needn't be the lowest way. What is added can squeeze the spectators into the rest of a small cell, which can cost more than on a wide face at this coverage. Only a metal atom that is added, bare or in a complex, may bond to spectators, and not if one of its ligands is their like. Any other bond to one counts as another species, and so as another step. Whether such a layer would form, or last at a process's temperature, isn't tested here.", "the_layer_alone_in_rev-vdW-DF2": {"copies_by_their_bonds": {"Cl to 3 Rh": 4}}, "known_errors": ["Against 9 binding energies of H, O and small molecules on Ru, Rh and Ir, derived from measurements, the mean absolute error was 0.33 eV (29% of the mean size) in rev-vdW-DF2, 0.49 (43%) in r²SCAN+rVV10, 0.33 (29%) in optB88-vdW and 0.29 (25%) in RPBE. In rev-vdW-DF2, all of them were too strong. RPBE's error is mostly that of NH₃ and two alkanes, which it binds too weakly or not at all. In rev-vdW-DF2, 7 differences between them of over 0.2 eV (0.61 on average) were 25% off, and 100% had the right sign. So rev-vdW-DF2 missed our pass mark (0.2 eV and 25%, with differences under 50% off and 85% right in sign). Trends between faces are barely tested. No measured case had a halogen, a precursor or a large ligand, or was on Mo or a compound.", "That check is of clean faces. Among spectators only two values were checked, water's binding among O on Ru and CO's barrier to burning among O on Rh (with 0.44 of a layer, against the measured 0.5), and the mean absolute error was 0.18 eV (20% of the mean size) in rev-vdW-DF2, 0.33 (37%) in r²SCAN+rVV10, 0.18 (21%) in optB88-vdW and 0.27 (30%) in RPBE. These are too few for a pass.", "A lower arrangement may exist. A fragment that is no step's reactant has seldom had such a start.", "Of 161 random states and tops on covered faces, a search twice as long from another seed found one lower by over 0.1 eV for 29 (18%), by 1.12 eV at most, and only a higher one for 25. It found one for 1 of the 2 that had none.", "In 14 random cases with no spin in the narrower cells, VASP's r²SCAN+rVV10 gave the saddles' heights over their two ends within 0.008 eV of this program's on average (1.0% of their mean size), and 0.04 eV at worst."], "search": "The learned potential PET-MAD relaxed 56 starts, and then 32 changes to the lowest. Another learned potential relaxed the lowest again. DFT relaxed 5 of the proposed structures.", "reaction": "0.5 H2(g) → H*", "its_energy_eV": {"covered": {"rev-vdW-DF2": -0.33, "r²SCAN+rVV10": -0.44, "optB88-vdW": -0.26, "RPBE": -0.16, "range": "0.28 eV, 94% of their mean size (0.18 eV without RPBE)", "signs": "agree"}, "clean": {"rev-vdW-DF2": -0.52, "r²SCAN+rVV10": -0.64, "optB88-vdW": -0.46, "RPBE": -0.37}}, "rise_from_the_clean_face_eV": {"rev-vdW-DF2": 0.19, "r²SCAN+rVV10": 0.2, "optB88-vdW": 0.2, "RPBE": 0.21, "range": "0.02 eV, 10% of their mean size (0.01 eV without RPBE)", "signs": "agree"}, "in_rev-vdW-DF2": {"bonded": "H to 3 Rh", "bonded_on_the_clean_face": "H to 3 Rh", "bonds_to_the_slab_Å": {"H1–Rh(s)": [1.83, 1.83, 1.83]}, "bader_charge_e": -0.14, "work_function_eV": {"the_layer_alone": 5.21, "with_it": 5.22}, "wavenumbers_cm-1": "794 890 1123", "to_the_nearest_spectators_Å": ["H1–Cl(l) 2.97", "H1–Cl(l) 2.97", "H1–Cl(l) 4.73"], "structure_Å": "H1 0.00 0.00 0.93; Rh(s) 0.05 -1.59 0.03; Rh(s) -1.35 0.78 -0.03; Rh(s) 1.40 0.76 0.03; Cl(l) 1.42 2.44 1.87; Cl(l) -1.40 -2.45 1.87; Cl(l) -4.02 2.32 1.85"}, "run_times": ["a search for a fragment's layers with the learned potential PET-MAD (80 atoms): 1,320 s on 16 vCPUs (AMD EPYC).", "anneals by molecular dynamics, and relaxations with a learned potential, and not DFT (68 atoms): 90 s on one shared H100.", "relaxations with a learned potential, and not DFT, 2 runs (68 to 69 atoms): 1 s each on one shared H100.", "rev-vdW-DF2 relaxation of a slab in our DFT code, 9 runs (68 to 69 atoms): 31 to 46 s each on 16 vCPUs (AMD EPYC).", "rev-vdW-DF2 single point on a slab in our DFT code, with a search for lower electronic states, 3 runs (68 to 69 atoms): 21 to 300 s each on 16 vCPUs (AMD EPYC).", "a search for a fragment's poses with the learned potential PET-MAD (65 atoms): 43 s on 16 vCPUs (AMD EPYC).", "a search for a fragment's poses among spectators with the learned potential PET-MAD (69 atoms): 77 s on 16 vCPUs (AMD EPYC).", "r²SCAN+rVV10 single point on a slab in our DFT code, with a search for lower electronic states, 2 runs (68 to 69 atoms): 103 to 110 s each on 16 vCPUs (AMD EPYC).", "optB88-vdW single point on a slab in our DFT code, with a search for lower electronic states, 2 runs (68 to 69 atoms): 36 to 45 s each on 16 vCPUs (AMD EPYC).", "RPBE single point on a slab in our DFT code, with a search for lower electronic states, 2 runs (68 to 69 atoms): 30 to 43 s each on 16 vCPUs (AMD EPYC).", "rev-vdW-DF2 force constants of an adsorbate by finite differences in our DFT code (69 atoms): 83 s on 16 vCPUs (AMD EPYC)."]}